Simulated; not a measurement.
{"material": "amorphous SiO₂/largely crystalline HfO₂ with an oxide layer of 50% Ba and 50% Dy", "family": "dipole layers between amorphous silica and largely crystalline hafnia", "design": {"dopant": "Dy", "codopant": "Ba", "share": 50}, "added_cations_1e14_per_cm2": {"Ba": 3.63, "Dy": 3.63}, "method": "Learned potentials made this structure. NEP89 quenched the two films, and PET-MAD relaxed them, and then, with every mass set to 25 u, melted the middle of the stack at 5000 K, held it at 3200 K for 4.5 ps, cooled it to 1400 K in 9 ps and then to 100 K, and relaxed it. r²SCAN in our DFT code at 500 eV (PAW, Γ point, dipole correction) then relaxed it for up to 12 steps, towards 0.12 eV/Å. Atoms tagged 0 stayed where the potentials put them, and those tagged 2 moved as one body. The undoped stacks' and crystalline oxides' values were calculated beforehand in our DFT code, with the same PAW files. A threshold shift is the vacuum step of a blank, which is the same stack with a layer of HfO₂, less this stack's. The learned potential is poor for open 4f shells, so it melted Y in place of Dy, and only the DFT relaxation tells the two apart. There Dy is trivalent, with its 4f electrons held in the core, so their levels are left out of the gap.", "check_against_measurements": "This method missed its check: for six elements, differences between mean shifts were 0.32 V off, where 0.25 was allowed and predicting no change gives 0.44. That supports a large change's direction, and not its size. The other quantities are unchecked. No measured shift was compared for Ba. Measured with Dy alone, in other stacks: about −0.25 V from a 1 nm cap, of which an unknown share reached the interface (Van Elshocht et al., Journal of Vacuum Science and Technology B 27, 209, 2009).", "limits": "There is no silicon channel, gate metal or fixed charge, and the layer was put at the interface by hand. The potentials have no explicit long-range electrostatics. PET-MAD's energies favour large dipoles more than r²SCAN's do, so it probably exaggerates differences between layers. The slab's free faces can set its gap. The melt's height is fixed by an assumed volume for each oxide, which the added thickness mostly repeats.", "note": "This is one small glass. Its step scatters from glass to glass by 0.6 to 1.2 V, depending on the layer, so only the mean of many is a prediction. A state's shares are as our DFT code divides it among the atoms, and another division would give other shares.", "caution": "Some of these results are doubtful; see the notes after them.", "zero_of_the_shifts": "The blank only adds HfO₂ to HfO₂, which should shift nothing, yet its vacuum step lies 0.26 ± 0.05 V from that of the stack with no layer, for an unknown cause. So the zero of these shifts is unsure by about that much, and those from the blank were mostly more negative than the measured ones.", "threshold_shift_of_all_cells_V": {"mean": -0.98, "standard_error": 0.08, "cells": 128, "mean_from_the_stack_with_no_layer": -0.715}, "r2SCAN": {"vacuum_step_hafnia_less_silica_eV": -0.031, "slab_gap_eV": 3.929, "highest_filled_state_shares": {"O": 0.95, "Si": 0.0, "Hf": 0.05, "Dy": 0.0, "Ba": 0.0}, "lowest_empty_state_shares": {"O": 0.67, "Si": 0.25, "Hf": 0.01, "Dy": 0.02, "Ba": 0.05}, "threshold_shift_V": -1.629, "largest_force_left_eV_per_angstrom": 0.078, "dopants": {"Ba": {"effective_coordination_number": 5.69, "oxygen_bond_angstrom": 2.73, "share_of_its_oxygens_on_Si": 0.54, "share_of_its_oxygens_on_Hf": 0.5}, "Dy": {"effective_coordination_number": 5.03, "oxygen_bond_angstrom": 2.255, "share_of_its_oxygens_on_Si": 0.62, "share_of_its_oxygens_on_Hf": 0.5}}, "Si_O_Si_bridges": 41, "oxygens_on_one_Si": 14, "O_O_bonds": 0}, "structure_from_the_learned_potentials": {"cell_angstrom": [10.5, 10.5, 30.0], "elements": "O O O O O O Si O O O O Si O Si O O O O O O Si Si O O O Si O O Si Si O O Si O O O Si Si O O O Si O Si O Si O O O O O Si Si Si O O Si Si O Si O Si O Si O O O Si O O O Si O Hf Hf O O Hf O Hf Hf O O Hf O O Hf O O O O O Hf Hf Hf O O O O O O Hf O Hf O O O Hf O Hf O Hf Hf Hf O O Hf O O O O O O Hf O O O O O O O O Hf O O O Hf Hf O O Hf Hf O O Dy Ba Ba O Dy Dy O O Dy O Ba O Ba O O O O O", "tags": "011100101001001010101011100101000010110010110100011001110010010011011101122211221122222221111111222122221222111221111121211112221121122121222111111111111111111111", "positions_angstrom": [[5.513, 0.102, 5.794], [9.861, 0.779, 10.243], [2.861, 6.581, 14.889], [6.245, 7.348, 10.759], [1.048, 9.253, 6.557], [4.401, 6.578, 8.682], [4.305, 3.365, 9.884], [0.268, 1.223, 5.752], [5.571, 0.934, 16.758], [9.171, 1.807, 7.738], [7.974, 6.078, 5.624], [5.015, 9.91, 16.972], [6.774, 4.021, 6.603], [9.333, 6.546, 8.366], [6.412, 0.344, 10.312], [2.059, 8.61, 8.871], [1.697, 10.017, 11.001], [5.366, 3.629, 8.684], [9.315, 6.902, 9.934], [2.837, 3.448, 9.244], [5.034, 7.711, 9.694], [8.251, 4.642, 6.403], [4.611, 4.535, 10.988], [8.669, 7.045, 12.255], [3.888, 9.541, 15.861], [6.03, 10.327, 8.808], [4.247, 4.987, 6.64], [5.717, 0.826, 12.923], [10.263, 1.562, 8.891], [2.171, 8.547, 10.47], [8.074, 7.434, 7.811], [4.642, 2.486, 6.385], [9.298, 1.867, 6.118], [9.106, 3.44, 5.681], [9.962, 3.332, 13.004], [2.879, 0.58, 6.292], [5.788, 1.392, 11.442], [1.608, 7.114, 15.821], [4.71, 0.629, 8.267], [7.489, 8.835, 5.697], [7.555, 3.499, 15.135], [4.408, 0.924, 6.677], [1.024, 7.592, 11.195], [0.847, 2.509, 12.838], [7.22, 0.104, 7.754], [5.621, 4.152, 12.205], [5.75, 8.758, 8.57], [9.016, 5.047, 7.792], [2.831, 7.26, 6.736], [1.715, 2.801, 11.513], [0.384, 0.906, 12.748], [1.318, 0.357, 6.673], [1.547, 7.996, 7.463], [1.481, 3.727, 10.159], [4.862, 3.772, 13.548], [0.86, 5.108, 10.511], [7.268, 7.373, 6.378], [4.265, 6.544, 7.06], [6.409, 7.753, 13.482], [5.257, 3.793, 7.071], [1.049, 0.831, 8.21], [6.95, 6.967, 12.207], [5.643, 7.14, 6.417], [7.098, 10.354, 6.142], [4.451, 1.955, 10.69], [0.635, 8.306, 15.367], [0.276, 7.023, 7.746], [0.204, 0.008, 11.418], [6.732, 5.348, 12.338], [0.217, 3.019, 9.356], [8.124, 0.929, 5.48], [9.882, 7.665, 11.27], [5.556, 1.812, 19.9], [0.475, 1.866, 24.089], [0.476, 7.121, 24.087], [5.728, 3.019, 24.511], [3.753, 4.134, 18.802], [7.507, 4.28, 19.978], [9.229, 8.27, 24.512], [9.226, 9.706, 22.983], [0.628, 0.267, 20.233], [9.208, 10.141, 20.822], [2.22, 8.268, 24.513], [7.475, 7.122, 24.092], [7.475, 0.617, 22.503], [3.975, 0.616, 22.501], [2.226, 4.455, 22.99], [5.726, 8.27, 24.52], [9.226, 5.828, 24.461], [5.723, 4.698, 20.81], [4.35, 9.702, 18.516], [1.728, 3.118, 16.9], [2.741, 8.319, 18.993], [7.115, 4.887, 16.562], [7.344, 0.713, 20.412], [4.498, 7.108, 19.331], [7.479, 3.343, 22.696], [3.975, 5.868, 22.505], [0.478, 5.859, 22.508], [9.504, 1.382, 16.135], [0.477, 3.334, 22.698], [3.975, 7.119, 24.092], [5.722, 0.579, 24.457], [2.224, 9.704, 22.982], [8.495, 6.328, 16.12], [0.475, 8.583, 22.689], [2.228, 5.826, 24.462], [5.727, 4.459, 22.986], [3.306, 1.51, 18.427], [3.925, 0.614, 20.275], [10.019, 7.065, 19.118], [5.725, 9.707, 22.988], [9.229, 4.457, 22.989], [1.88, 3.095, 18.942], [6.179, 8.793, 16.667], [9.22, 4.812, 20.882], [4.928, 2.598, 17.998], [5.747, 9.931, 20.866], [2.223, 3.016, 24.519], [8.295, 2.44, 20.021], [3.976, 3.342, 22.701], [4.627, 3.245, 16.135], [2.128, 4.484, 20.85], [3.881, 5.552, 20.322], [9.214, 3.901, 17.246], [9.224, 0.576, 24.456], [3.976, 8.59, 22.703], [0.475, 0.609, 22.504], [6.857, 3.326, 18.044], [7.823, 0.271, 18.522], [7.474, 5.869, 22.508], [2.12, 1.705, 20.53], [9.848, 5.814, 17.592], [9.226, 3.018, 24.516], [5.724, 5.828, 24.46], [0.64, 4.73, 18.796], [7.476, 1.873, 24.085], [0.474, 5.877, 20.427], [7.475, 8.59, 22.701], [2.224, 0.574, 24.454], [3.974, 1.869, 24.086], [8.824, 1.924, 17.945], [2.449, 9.678, 20.81], [7.74, 5.656, 18.543], [2.876, 4.263, 15.439], [8.617, 8.65, 15.004], [6.919, 8.042, 19.189], [1.189, 9.655, 18.669], [5.889, 2.163, 14.716], [9.934, 3.322, 15.272], [3.776, 8.228, 10.664], [1.603, 2.789, 14.244], [4.864, 7.61, 15.14], [2.182, 6.962, 20.332], [1.577, 0.362, 16.37], [0.76, 5.676, 16.036], [8.894, 4.255, 10.931], [0.138, 1.719, 18.835], [2.289, 7.44, 17.282], [5.523, 5.872, 16.116], [9.697, 9.238, 11.687], [6.596, 2.881, 11.647]]}, "structure_after_r2SCAN": {"cell_angstrom": [10.5, 10.5, 30.0], "elements": "O O O O O O Si O O O O Si O Si O O O O O O Si Si O O O Si O O Si Si O O Si O O O Si Si O O O Si O Si O Si O O O O O Si Si Si O O Si Si O Si O Si O Si O O O Si O O O Si O Hf Hf O O Hf O Hf Hf O O Hf O O Hf O O O O O Hf Hf Hf O O O O O O Hf O Hf O O O Hf O Hf O Hf Hf Hf O O Hf O O O O O O Hf O O O O O O O O Hf O O O Hf Hf O O Hf Hf O O Dy Ba Ba O Dy Dy O O Dy O Ba O Ba O O O O O", "tags": "011100101001001010101011100101000010110010110100011001110010010011011101122211221122222221111111222122221222111221111121211112221121122121222111111111111111111111", "positions_angstrom": [[5.513, 0.102, 5.794], [9.877, 0.786, 10.246], [2.962, 6.309, 14.715], [6.273, 7.292, 10.736], [1.048, 9.253, 6.557], [4.401, 6.578, 8.682], [4.306, 3.344, 9.881], [0.268, 1.223, 5.752], [5.789, 0.62, 16.632], [9.171, 1.807, 7.738], [7.974, 6.078, 5.624], [5.178, 9.62, 16.844], [6.774, 4.021, 6.603], [9.333, 6.546, 8.366], [6.447, 0.326, 10.288], [2.059, 8.61, 8.871], [1.702, 9.961, 10.986], [5.366, 3.629, 8.684], [9.354, 6.791, 9.936], [2.837, 3.448, 9.244], [5.057, 7.696, 9.694], [8.251, 4.642, 6.403], [4.62, 4.478, 11.012], [8.708, 6.953, 12.233], [4.054, 9.271, 15.725], [6.03, 10.327, 8.808], [4.247, 4.987, 6.64], [5.68, 0.681, 12.843], [10.263, 1.562, 8.891], [2.189, 8.502, 10.468], [8.074, 7.434, 7.811], [4.642, 2.486, 6.385], [9.298, 1.867, 6.118], [9.106, 3.44, 5.681], [10.168, 3.2, 13.046], [2.879, 0.58, 6.292], [5.78, 1.334, 11.413], [1.7, 6.8, 15.655], [4.71, 0.629, 8.267], [7.489, 8.835, 5.697], [7.668, 3.247, 15.013], [4.408, 0.924, 6.677], [1.059, 7.514, 11.17], [0.98, 2.299, 12.78], [7.22, 0.104, 7.754], [5.637, 4.073, 12.217], [5.75, 8.758, 8.57], [9.016, 5.047, 7.792], [2.831, 7.26, 6.736], [1.705, 2.487, 11.354], [0.371, 0.74, 12.76], [1.318, 0.357, 6.673], [1.547, 7.996, 7.463], [1.488, 3.622, 10.177], [4.895, 3.651, 13.55], [0.934, 4.958, 10.743], [7.268, 7.373, 6.378], [4.265, 6.544, 7.06], [6.468, 7.661, 13.462], [5.257, 3.793, 7.071], [1.049, 0.831, 8.21], [6.991, 6.893, 12.18], [5.643, 7.14, 6.417], [7.098, 10.354, 6.142], [4.464, 1.918, 10.646], [0.746, 8.016, 15.222], [0.276, 7.023, 7.746], [0.201, -0.069, 11.381], [6.746, 5.278, 12.319], [0.206, 3.048, 9.297], [8.124, 0.929, 5.48], [9.918, 7.578, 11.254], [5.685, 1.454, 19.735], [0.628, 1.48, 23.892], [0.629, 6.734, 23.89], [5.881, 2.633, 24.314], [3.867, 3.817, 18.591], [7.66, 3.946, 19.826], [9.382, 7.884, 24.315], [9.379, 9.32, 22.786], [0.766, -0.08, 20.034], [9.352, 9.773, 20.626], [2.373, 7.882, 24.316], [7.628, 6.736, 23.895], [7.628, 0.23, 22.306], [4.128, 0.23, 22.304], [2.378, 4.069, 22.794], [5.879, 7.884, 24.323], [9.379, 5.442, 24.264], [5.854, 4.336, 20.607], [4.478, 9.398, 18.36], [1.761, 2.828, 16.685], [2.892, 7.978, 18.827], [7.262, 4.614, 16.417], [7.503, 0.345, 20.231], [4.642, 6.769, 19.131], [7.632, 2.956, 22.499], [4.128, 5.482, 22.308], [0.632, 5.473, 22.311], [9.679, 1.087, 15.996], [0.63, 2.947, 22.501], [4.128, 6.732, 23.895], [5.876, 0.192, 24.26], [2.377, 9.317, 22.785], [8.59, 6.108, 16.022], [0.628, 8.197, 22.492], [2.381, 5.44, 24.265], [5.88, 4.073, 22.789], [3.423, 1.205, 18.228], [4.061, 0.268, 20.104], [10.146, 6.765, 19.006], [5.878, 9.321, 22.791], [9.382, 4.071, 22.792], [1.991, 2.762, 18.765], [6.307, 8.461, 16.576], [9.4, 4.427, 20.686], [5.068, 2.284, 17.885], [5.9, 9.568, 20.674], [2.376, 2.629, 24.322], [8.401, 2.086, 19.841], [4.129, 2.955, 22.504], [4.678, 2.839, 16.017], [2.273, 4.118, 20.647], [4.023, 5.209, 20.128], [9.333, 3.616, 17.14], [9.377, 0.19, 24.259], [4.129, 8.204, 22.506], [0.628, 0.223, 22.307], [6.987, 3.03, 17.883], [7.997, -0.079, 18.333], [7.627, 5.483, 22.311], [2.258, 1.355, 20.345], [9.956, 5.536, 17.472], [9.379, 2.632, 24.319], [5.877, 5.442, 24.263], [0.811, 4.449, 18.596], [7.629, 1.486, 23.888], [0.628, 5.542, 20.256], [7.628, 8.204, 22.504], [2.377, 0.187, 24.257], [4.127, 1.482, 23.89], [8.939, 1.612, 17.772], [2.598, 9.314, 20.607], [7.892, 5.343, 18.419], [3.11, 4.028, 15.28], [8.703, 8.502, 15.102], [7.075, 7.697, 19.07], [1.332, 9.326, 18.469], [6.017, 1.922, 14.638], [10.339, 3.064, 15.298], [3.797, 8.206, 10.655], [1.887, 2.534, 14.083], [4.954, 7.304, 15.078], [2.344, 6.61, 20.151], [1.764, 0.033, 16.204], [0.841, 5.373, 15.855], [8.971, 4.169, 11.13], [0.259, 1.406, 18.678], [2.412, 7.098, 17.11], [5.582, 5.492, 15.986], [9.687, 9.157, 11.552], [6.602, 2.802, 11.66]]}, "notes_on_the_results": {"known_limit": "Where our DFT code holds a lanthanide's 4f shell in the core, it uses pslibrary's PAW files with an added f projector. That projector was set by agreement with VASP, so a repeat in VASP isn't wholly independent. "}, "run_times": ["melt and quench of 2 cells with the learned potential PET-MAD, 64 runs (162 atoms): 2,044 to 5,319 s each on 4 vCPUs (AMD EPYC, Intel Xeon).", "r²SCAN relaxation in our DFT code, 128 runs (162 atoms): 120 to 1,355 s each on 16 vCPUs (AMD EPYC, Intel Xeon).", "HSE06 single point in our DFT code, 4 runs (162 atoms): 487 to 841 s each on 16 vCPUs (AMD EPYC)."]}